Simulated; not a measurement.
{"formula": "PtS", "space_group": "P4_2/mmc", "property": "the band gap in LAK, TASK, mTASK or HLE17, semilocal stand-ins for a hybrid", "method": {"name": "a meta-GGA made for gaps, starting from the crystal as relaxed in r²SCAN", "program": "VASP 6.6.1", "settings": {"functional": "TASK"}, "run_in": "TASK", "in_general": "Each meta-GGA is self-consistent on the ground state's structure and magnetic order, without spin–orbit coupling. In our tests against measured gaps, mean errors for s–p semiconductors and wide-gap insulators were: TASK +0.1 and −0.5 eV, mTASK +0.4 and +0.5, LAK −0.2 and −2.4, HLE17 −0.3 and −1.7, and r²SCAN −0.6 and −2.5. All were low for oxides with empty d shells, and TASK averaged −0.7 in oxides and fluorides. VASP gives the levels, and our own scripts find the band edges. Any check in GPAW calls Libxc through a wrapper of our own for LAK and HLE17, and makes some of its PAW files afresh."}, "structure": {"cell": {"a": 3.495, "c": 6.112}, "sites": [["Pt", "2c", 0, 0.5, 0], ["S", "2e", 0, 0, 0.25]], "relaxed_in": "r²SCAN", "starting_structure": "a measured one from the Crystallography Open Database"}, "values": {"band_gap_in_TASK_in_eV": 1.12, "excess_of_the_least_direct_gap_over_the_band_gap_in_TASK_in_eV": 0}, "notes_on_the_results": {"notes": ["Band gap in TASK, by VASP, on the structure that r²SCAN gave: 1.12 eV, direct, at M.", "Band gap in r²SCAN itself, by our DFT code in the ground state: 0.79 eV, direct, at M."]}, "run_times": {"this_calculation": ["VASP, TASK ground state and band-edge search (4 atoms, 294 k-points): 2.1 min on 16 vCPUs (Intel Xeon)."]}}